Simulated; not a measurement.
{"series": "Selective deposition: a molecule's loss from a layer of hexyne [3-hexyne] on bare Pt(111), by each co-reactant", "what_changes": "the co-reactant", "about": "These values are gathered from the members' own records, and the series may have further members that aren't given here. A pair of members is compared in the methods that have both. The methods disagree on it if two put it in opposite orders, each by more than any stated margin, and it's otherwise too close to tell if one is within that margin. Signs are counted likewise. A percentage is null where the mean size is within the margin. Agreement between methods doesn't show that they're right.", "quantities": [{"quantity": "the energy of the fastest reaction's top, from the reactants, in eV", "methods_and_checks": ["Each member is the first loss from one small, full layer, of a molecule from its better-held half (or of the nearest pairs, for a disulfide). A molecule's going back as it came is left out of the losses by heat. Which sorts were searched depends on what lies near those molecules, such as a proton of the face's, so a difference between members may be their packings' doing. A lower path, or another reaction altogether, may exist. Plane-wave PAW DFT on slabs in the DFT code. Learned potentials proposed the structures, r²SCAN+rVV10 converged them, and any other method is a single point on those. Energies have no zero-point terms. The fastest of the searched reactions is taken for each member, by transition-state theory at 250 °C and 10 Pa, so its sort can change along the series. No rate can exceed the gas's collisions with a site. A star marks what is bound to the surface, and an amorphous face is one small patch, whose sites may not be typical. A product can fall back until its by-product leaves, or until a further step uses it up, which is assumed to take a second. An H atom that splits off an arriving molecule on a metal is assumed not to return. This method's transition states missed our check against measurements: r²SCAN+rVV10 put 18 of 19, mostly of small molecules on silicon and metals, lower against the gas than experiments do, and was off by 0.38 eV on average (76% of their mean size, or 3.7 decades in a rate at 250 °C), and rev-vdW-DF2 by 0.30 eV (59%). A second check judged r²SCAN+rVV10's mean errors by pass marks that we fixed beforehand. Its measurements are mostly of small molecules, and its desorptions mostly of weakly bound ones, near 200 K. The 55 free-energy barriers to desorption from metals were 22% off, mostly too high, which passes, but is no better than guessing one value for all (rev-vdW-DF2 was 30% off, mostly too low, and misses). Without Au and Ag r²SCAN+rVV10's error is 32%, which would miss. The 31 on bare oxides and graphite were 18% off, which passes (rev-vdW-DF2 was 29% off, and misses). The 20 prefactors of desorption were 1.5 decades off, mostly too high, which only just passes, but is no better than guessing one value for all. The 16 free-energy barriers to a first reaction on metals were 26% off, mostly too low, which misses (rev-vdW-DF2 was 26% off, mostly too low, and misses). The 14 free-energy barriers to a layer's decomposition on metals were 51% off, mostly too high, which misses, and is no better than guessing one value for all (rev-vdW-DF2 was 50% off, and misses). The worst was four times too high, in a perfect layer that left its fragments no free site, and 3 more layers gave no value. The 10 chances that a precursor reacts at a collision were 4.2 decades off, too high in 8, which misses, and is no better than guessing one value for all (rev-vdW-DF2 was 4.0 decades off, too high in 8, and misses). About half of those references are our estimates from the dose that saturates a face, whereas the calculation is for its best site. The 12 chances that H₂ or CH₄ reacts at a collision with a metal were 1.6 decades off, too high in 12, which passes (rev-vdW-DF2 was 1.0 decades off, too high in 10, and passes). The 43 full layers' densities were 27% off, which misses. On metals the outcome was right for 42 of 43 molecules that react on heating, and 18 of 27 that leave whole, which misses. Another 5 of its slowest cases hadn't ended. No rate was checked for a precursor of Mo, Ru or Hf, on a native oxide, or for any precursor on a layer. These are calculated steps on ideal slabs, and no forecast of whether or where a film grows, even where the methods agree. A rule that we built on such steps called 22 of 50 published cases of selective deposition rightly (44%), where always saying “no selectivity” gets 25."], "members": [{"member": "H₂ [hydrogen]", "note": "C₆H₉* + H₂ → hexyne + H*. In r²SCAN+rVV10 its products lie 1.10 eV above that top, which can matter more to its rate. Its cell is the wider one. The layer is crowded, in that its weakest molecule gains 1.6 eV less than a lone one in r²SCAN+rVV10. Any one molecule's loss can relieve that, so a fast loss may only thin the layer.", "r²SCAN+rVV10": 0.49, "rev-vdW-DF2": 0.61, "optB88-vdW": 0.76}, {"member": "H₂O [water]", "note": "C₆H₉* + H₂O → hexyne + OH*. In r²SCAN+rVV10 its products lie 1.19 eV above that top, which can matter more to its rate. Its cell is the wider one. The layer is crowded, in that its weakest molecule gains 1.6 eV less than a lone one in r²SCAN+rVV10. Any one molecule's loss can relieve that, so a fast loss may only thin the layer.", "r²SCAN+rVV10": 1.43, "rev-vdW-DF2": 1.53, "optB88-vdW": 1.56}], "agreement": {"margin": 0.03, "all methods": {"on_each_member's_sign": {"agree": 2, "disagree": 0}, "on_each_pair's_order": {"agree": 1, "disagree": 0}}, "rev-vdW-DF2 against r²SCAN+rVV10": {"on_each_member's_sign": {"agree": 2, "disagree": 0}, "on_each_pair's_order": {"agree": 1, "disagree": 0}, "mean_difference": 0.11, "mean_absolute_difference_as_percent_of_the_mean_size": 11.5, "mean_absolute_difference_in_changes_between_members_as_percent_of_their_mean_size": 2.1}, "optB88-vdW against r²SCAN+rVV10": {"on_each_member's_sign": {"agree": 2, "disagree": 0}, "on_each_pair's_order": {"agree": 1, "disagree": 0}, "mean_difference": 0.2, "mean_absolute_difference_as_percent_of_the_mean_size": 20.8, "mean_absolute_difference_in_changes_between_members_as_percent_of_their_mean_size": 14.9}}}, {"quantity": "the fastest reaction's barrier from the bound molecule, in eV", "methods_and_checks": ["Each member is the first loss from one small, full layer, of a molecule from its better-held half (or of the nearest pairs, for a disulfide). A molecule's going back as it came is left out of the losses by heat. Which sorts were searched depends on what lies near those molecules, such as a proton of the face's, so a difference between members may be their packings' doing. A lower path, or another reaction altogether, may exist. Plane-wave PAW DFT on slabs in the DFT code. Learned potentials proposed the structures, r²SCAN+rVV10 converged them, and any other method is a single point on those. Energies have no zero-point terms. The fastest of the searched reactions is taken for each member, by transition-state theory at 250 °C and 10 Pa, so its sort can change along the series. No rate can exceed the gas's collisions with a site. A star marks what is bound to the surface, and an amorphous face is one small patch, whose sites may not be typical. A product can fall back until its by-product leaves, or until a further step uses it up, which is assumed to take a second. An H atom that splits off an arriving molecule on a metal is assumed not to return. This method's transition states missed our check against measurements: r²SCAN+rVV10 put 18 of 19, mostly of small molecules on silicon and metals, lower against the gas than experiments do, and was off by 0.38 eV on average (76% of their mean size, or 3.7 decades in a rate at 250 °C), and rev-vdW-DF2 by 0.30 eV (59%). A second check judged r²SCAN+rVV10's mean errors by pass marks that we fixed beforehand. Its measurements are mostly of small molecules, and its desorptions mostly of weakly bound ones, near 200 K. The 55 free-energy barriers to desorption from metals were 22% off, mostly too high, which passes, but is no better than guessing one value for all (rev-vdW-DF2 was 30% off, mostly too low, and misses). Without Au and Ag r²SCAN+rVV10's error is 32%, which would miss. The 31 on bare oxides and graphite were 18% off, which passes (rev-vdW-DF2 was 29% off, and misses). The 20 prefactors of desorption were 1.5 decades off, mostly too high, which only just passes, but is no better than guessing one value for all. The 16 free-energy barriers to a first reaction on metals were 26% off, mostly too low, which misses (rev-vdW-DF2 was 26% off, mostly too low, and misses). The 14 free-energy barriers to a layer's decomposition on metals were 51% off, mostly too high, which misses, and is no better than guessing one value for all (rev-vdW-DF2 was 50% off, and misses). The worst was four times too high, in a perfect layer that left its fragments no free site, and 3 more layers gave no value. The 10 chances that a precursor reacts at a collision were 4.2 decades off, too high in 8, which misses, and is no better than guessing one value for all (rev-vdW-DF2 was 4.0 decades off, too high in 8, and misses). About half of those references are our estimates from the dose that saturates a face, whereas the calculation is for its best site. The 12 chances that H₂ or CH₄ reacts at a collision with a metal were 1.6 decades off, too high in 12, which passes (rev-vdW-DF2 was 1.0 decades off, too high in 10, and passes). The 43 full layers' densities were 27% off, which misses. On metals the outcome was right for 42 of 43 molecules that react on heating, and 18 of 27 that leave whole, which misses. Another 5 of its slowest cases hadn't ended. No rate was checked for a precursor of Mo, Ru or Hf, on a native oxide, or for any precursor on a layer. These are calculated steps on ideal slabs, and no forecast of whether or where a film grows, even where the methods agree. A rule that we built on such steps called 22 of 50 published cases of selective deposition rightly (44%), where always saying “no selectivity” gets 25."], "members": [{"member": "H₂ [hydrogen]", "note": "C₆H₉* + H₂ → hexyne + H*. In r²SCAN+rVV10 its products lie 1.10 eV above that top, which can matter more to its rate. Its cell is the wider one. The layer is crowded, in that its weakest molecule gains 1.6 eV less than a lone one in r²SCAN+rVV10. Any one molecule's loss can relieve that, so a fast loss may only thin the layer.", "r²SCAN+rVV10": 0.55, "rev-vdW-DF2": 0.68, "optB88-vdW": 0.86}, {"member": "H₂O [water]", "note": "C₆H₉* + H₂O → hexyne + OH*. In r²SCAN+rVV10 its products lie 1.19 eV above that top, which can matter more to its rate. Its cell is the wider one. The layer is crowded, in that its weakest molecule gains 1.6 eV less than a lone one in r²SCAN+rVV10. Any one molecule's loss can relieve that, so a fast loss may only thin the layer.", "r²SCAN+rVV10": 1.73, "rev-vdW-DF2": 1.76, "optB88-vdW": 1.84}], "agreement": {"margin": 0.03, "all methods": {"on_each_member's_sign": {"agree": 2, "disagree": 0}, "on_each_pair's_order": {"agree": 1, "disagree": 0}}, "rev-vdW-DF2 against r²SCAN+rVV10": {"on_each_member's_sign": {"agree": 2, "disagree": 0}, "on_each_pair's_order": {"agree": 1, "disagree": 0}, "mean_difference": 0.08, "mean_absolute_difference_as_percent_of_the_mean_size": 7.0, "mean_absolute_difference_in_changes_between_members_as_percent_of_their_mean_size": 8.5}, "optB88-vdW against r²SCAN+rVV10": {"on_each_member's_sign": {"agree": 2, "disagree": 0}, "on_each_pair's_order": {"agree": 1, "disagree": 0}, "mean_difference": 0.21, "mean_absolute_difference_as_percent_of_the_mean_size": 18.4, "mean_absolute_difference_in_changes_between_members_as_percent_of_their_mean_size": 16.9}}}, {"quantity": "the fastest reaction's effective free-energy barrier G at 250 °C and 10 Pa, in eV, such that its rate for a site is (kT/h) exp(−G/kT)", "methods_and_checks": ["Each member is the first loss from one small, full layer, of a molecule from its better-held half (or of the nearest pairs, for a disulfide). A molecule's going back as it came is left out of the losses by heat. Which sorts were searched depends on what lies near those molecules, such as a proton of the face's, so a difference between members may be their packings' doing. A lower path, or another reaction altogether, may exist. Plane-wave PAW DFT on slabs in the DFT code. Learned potentials proposed the structures, r²SCAN+rVV10 converged them, and any other method is a single point on those. Energies have no zero-point terms. The fastest of the searched reactions is taken for each member, by transition-state theory at 250 °C and 10 Pa, so its sort can change along the series. No rate can exceed the gas's collisions with a site. A star marks what is bound to the surface, and an amorphous face is one small patch, whose sites may not be typical. A product can fall back until its by-product leaves, or until a further step uses it up, which is assumed to take a second. An H atom that splits off an arriving molecule on a metal is assumed not to return. This method's transition states missed our check against measurements: r²SCAN+rVV10 put 18 of 19, mostly of small molecules on silicon and metals, lower against the gas than experiments do, and was off by 0.38 eV on average (76% of their mean size, or 3.7 decades in a rate at 250 °C), and rev-vdW-DF2 by 0.30 eV (59%). A second check judged r²SCAN+rVV10's mean errors by pass marks that we fixed beforehand. Its measurements are mostly of small molecules, and its desorptions mostly of weakly bound ones, near 200 K. The 55 free-energy barriers to desorption from metals were 22% off, mostly too high, which passes, but is no better than guessing one value for all (rev-vdW-DF2 was 30% off, mostly too low, and misses). Without Au and Ag r²SCAN+rVV10's error is 32%, which would miss. The 31 on bare oxides and graphite were 18% off, which passes (rev-vdW-DF2 was 29% off, and misses). The 20 prefactors of desorption were 1.5 decades off, mostly too high, which only just passes, but is no better than guessing one value for all. The 16 free-energy barriers to a first reaction on metals were 26% off, mostly too low, which misses (rev-vdW-DF2 was 26% off, mostly too low, and misses). The 14 free-energy barriers to a layer's decomposition on metals were 51% off, mostly too high, which misses, and is no better than guessing one value for all (rev-vdW-DF2 was 50% off, and misses). The worst was four times too high, in a perfect layer that left its fragments no free site, and 3 more layers gave no value. The 10 chances that a precursor reacts at a collision were 4.2 decades off, too high in 8, which misses, and is no better than guessing one value for all (rev-vdW-DF2 was 4.0 decades off, too high in 8, and misses). About half of those references are our estimates from the dose that saturates a face, whereas the calculation is for its best site. The 12 chances that H₂ or CH₄ reacts at a collision with a metal were 1.6 decades off, too high in 12, which passes (rev-vdW-DF2 was 1.0 decades off, too high in 10, and passes). The 43 full layers' densities were 27% off, which misses. On metals the outcome was right for 42 of 43 molecules that react on heating, and 18 of 27 that leave whole, which misses. Another 5 of its slowest cases hadn't ended. No rate was checked for a precursor of Mo, Ru or Hf, on a native oxide, or for any precursor on a layer. These are calculated steps on ideal slabs, and no forecast of whether or where a film grows, even where the methods agree. A rule that we built on such steps called 22 of 50 published cases of selective deposition rightly (44%), where always saying “no selectivity” gets 25."], "members": [{"member": "H₂ [hydrogen]", "note": "C₆H₉* + H₂ → hexyne + H*. In r²SCAN+rVV10 its products lie 1.10 eV above that top, which can matter more to its rate. In r²SCAN+rVV10 that rate is 10^-5.4 s⁻¹. Its cell is the wider one. The layer is crowded, in that its weakest molecule gains 1.6 eV less than a lone one in r²SCAN+rVV10. Any one molecule's loss can relieve that, so a fast loss may only thin the layer.", "r²SCAN+rVV10": 1.92, "rev-vdW-DF2": 1.7, "optB88-vdW": 1.84}, {"member": "H₂O [water]", "note": "C₆H₉* + H₂O → hexyne + OH*. In r²SCAN+rVV10 its products lie 1.19 eV above that top, which can matter more to its rate. In r²SCAN+rVV10 that rate is 10^-15.6 s⁻¹. Its cell is the wider one. The layer is crowded, in that its weakest molecule gains 1.6 eV less than a lone one in r²SCAN+rVV10. Any one molecule's loss can relieve that, so a fast loss may only thin the layer.", "r²SCAN+rVV10": 2.97, "rev-vdW-DF2": 2.74, "optB88-vdW": 2.77}], "agreement": {"margin": 0.05, "all methods": {"on_each_member's_sign": {"agree": 2, "disagree": 0}, "on_each_pair's_order": {"agree": 1, "disagree": 0}}, "rev-vdW-DF2 against r²SCAN+rVV10": {"on_each_member's_sign": {"agree": 2, "disagree": 0}, "on_each_pair's_order": {"agree": 1, "disagree": 0}, "mean_difference": -0.225, "mean_absolute_difference_as_percent_of_the_mean_size": 9.2, "mean_absolute_difference_in_changes_between_members_as_percent_of_their_mean_size": 1.0}, "optB88-vdW against r²SCAN+rVV10": {"on_each_member's_sign": {"agree": 2, "disagree": 0}, "on_each_pair's_order": {"agree": 1, "disagree": 0}, "mean_difference": -0.14, "mean_absolute_difference_as_percent_of_the_mean_size": 5.7, "mean_absolute_difference_in_changes_between_members_as_percent_of_their_mean_size": 11.4}}}]}